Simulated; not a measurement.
{"material": "amorphous SiO₂/largely crystalline HfO₂ with an oxide layer of 75% Ga and 25% Sc", "family": "dipole layers between amorphous silica and largely crystalline hafnia", "design": {"dopant": "Sc", "codopant": "Ga", "share": 75}, "added_cations_1e14_per_cm2": {"Ga": 5.44, "Sc": 1.81}, "method": "Learned potentials made this structure. NEP89 quenched the two films, and PET-MAD relaxed them, and then, with every mass set to 25 u, melted the middle of the stack at 5000 K, held it at 3200 K for 4.5 ps, cooled it to 1400 K in 9 ps and then to 100 K, and relaxed it. r²SCAN at 500 eV (PAW, Γ point, dipole correction) then relaxed it for up to 12 steps, towards 0.12 eV/Å. Atoms tagged 0 stayed where the potentials put them, and those tagged 2 moved as one body. The undoped stacks' and crystalline oxides' values were calculated beforehand in the DFT code, with the same PAW files. A threshold shift is the vacuum step of a blank, which is the same stack with a layer of HfO₂, less this stack's.", "check_against_measurements": "This method missed its check: for six elements, differences between mean shifts were 0.32 V off, where 0.25 was allowed and predicting no change gives 0.44. That supports a large change's direction, and not its size. The other quantities are unchecked. No measured shift was compared for Ga. Measured with Sc alone, in other stacks: −0.05 V for a whole film of its oxide, with fixed charge taken out (Adachi et al., ECS Transactions 11(4), 157, 2007).", "limits": "There is no silicon channel, gate metal or fixed charge, and the layer was put at the interface by hand. The potentials have no explicit long-range electrostatics. PET-MAD's energies favour large dipoles more than r²SCAN's do, so it probably exaggerates differences between layers. The slab's free faces can set its gap. The melt's height is fixed by an assumed volume for each oxide, which the added thickness mostly repeats.", "note": "This is one small glass. Its step scatters from glass to glass by 0.6 to 1.2 V, depending on the layer, so only the mean of many is a prediction. A state's shares are as the DFT code divides it among the atoms, and another division would give other shares.", "zero_of_the_shifts": "The blank only adds HfO₂ to HfO₂, which should shift nothing, yet its vacuum step lies 0.26 ± 0.05 V from that of the stack with no layer, for an unknown cause. So the zero of these shifts is unsure by about that much, and those from the blank were mostly more negative than the measured ones.", "threshold_shift_of_all_cells_V": {"mean": 0.043, "standard_error": 0.068, "cells": 127, "mean_from_the_stack_with_no_layer": 0.308}, "r2SCAN": {"vacuum_step_hafnia_less_silica_eV": -1.499, "slab_gap_eV": 3.939, "highest_filled_state_shares": {"Si": 0.0, "O": 0.95, "Hf": 0.03, "Ga": 0.01, "Sc": 0.01}, "lowest_empty_state_shares": {"Si": 0.01, "O": 0.5, "Hf": 0.24, "Ga": 0.25, "Sc": 0.0}, "threshold_shift_V": 0.126, "largest_force_left_eV_per_angstrom": 0.115, "dopants": {"Ga": {"effective_coordination_number": 4.11, "oxygen_bond_angstrom": 1.898, "share_of_its_oxygens_on_Si": 0.38, "share_of_its_oxygens_on_Hf": 0.71}, "Sc": {"effective_coordination_number": 5.5, "oxygen_bond_angstrom": 2.112, "share_of_its_oxygens_on_Si": 0.2, "share_of_its_oxygens_on_Hf": 0.8}}, "Si_O_Si_bridges": 42, "oxygens_on_one_Si": 12, "O_O_bonds": 0}, "structure_from_the_learned_potentials": {"cell_angstrom": [10.5, 10.5, 29.0], "elements": "Si Si Si O Si O Si O O O O Si Si Si Si O O Si O Si Si O O Si O Si O O Si O O Si O Si O Si Si O Si Si Si O O O O O O O O Si O O O O Si O O O O O O O O O O O O O O O O O O Hf Hf O O O O O O O O O Hf O O O O O O O O Hf O O O Hf O Hf O O Hf O Hf Hf Hf O O O Hf O O Hf Hf O O Hf O O Hf Hf O O O Hf Hf O O Hf Hf O Hf O O O O Hf Hf O O Hf O O O Ga O O Ga O O O O Ga Ga O O Ga Ga O Sc O Sc O", "tags": "10111100011101110101110110100110100001000111000001010100100100000101011121111211211122212221211122121122112222222211222211212111121121211212122111111111111111111111", "positions_angstrom": [[3.109, 7.157, 11.4], [4.583, 10.281, 6.385], [5.676, 6.069, 11.2], [2.299, 1.512, 15.108], [9.85, 10.25, 10.985], [8.207, 4.013, 10.382], [7.96, 3.932, 8.771], [3.571, 0.845, 5.627], [2.392, 4.998, 7.889], [9.331, 4.48, 15.489], [6.008, 6.958, 9.908], [4.352, 8.445, 15.608], [2.43, 1.911, 6.144], [2.362, 10.33, 11.352], [4.564, 3.17, 10.735], [3.21, 0.647, 10.214], [4.439, 0.126, 7.988], [2.582, 4.52, 12.619], [9.932, 1.533, 7.643], [8.401, 5.216, 11.48], [5.973, 1.828, 13.282], [4.602, 6.933, 12.052], [4.771, 2.489, 9.166], [2.459, 10.499, 14.465], [5.211, 4.631, 10.648], [3.667, 1.329, 8.79], [3.209, 6.55, 9.905], [2.744, 3.464, 5.716], [8.448, 7.494, 6.942], [9.144, 10.198, 12.409], [10.003, 9.97, 17.434], [3.612, 7.319, 6.672], [5.918, 8.217, 15.702], [7.721, 10.218, 6.203], [0.664, 5.128, 6.023], [2.115, 6.365, 8.72], [6.062, 6.389, 8.41], [6.355, 0.272, 13.366], [2.249, 4.91, 6.264], [8.604, 1.15, 8.497], [9.87, 1.815, 6.04], [2.688, 0.26, 12.878], [10.091, 8.751, 10.442], [8.948, 6.468, 10.627], [9.361, 3.34, 5.702], [0.924, 1.578, 5.575], [7.606, 2.42, 8.312], [9.434, 7.773, 8.22], [8.337, 8.736, 5.901], [9.897, 7.36, 9.695], [4.711, 6.505, 7.55], [3.065, 3.562, 11.371], [7.852, 10.403, 7.816], [5.259, 2.257, 11.88], [9.651, 4.77, 6.446], [9.295, 4.494, 8.018], [0.717, 6.456, 9.485], [6.132, 10.405, 5.858], [3.072, 6.178, 5.616], [8.745, 8.841, 15.115], [4.128, 8.732, 6.086], [7.008, 7.414, 7.636], [8.808, 6.131, 6.111], [6.715, 4.896, 8.4], [2.352, 7.602, 7.682], [0.861, 0.308, 11.064], [8.712, 0.802, 5.46], [2.233, 6.07, 12.244], [2.51, 1.845, 7.771], [9.004, 0.726, 9.993], [6.962, 5.748, 12.106], [1.329, 3.914, 13.402], [8.653, 1.656, 23.467], [3.967, 4.24, 18.354], [0.552, 10.166, 19.167], [6.74, 5.151, 15.106], [2.149, 3.278, 18.786], [8.622, 3.406, 21.512], [5.447, 1.751, 20.0], [0.974, 7.434, 17.582], [0.968, 8.642, 23.54], [8.61, 4.1, 18.7], [8.879, 6.889, 16.731], [10.297, 8.477, 19.912], [4.777, 5.144, 21.996], [8.656, 8.648, 23.476], [8.62, 10.395, 21.52], [2.249, 8.861, 19.552], [5.897, 3.397, 21.7], [3.407, 1.648, 23.478], [8.625, 6.906, 21.511], [7.672, 1.407, 18.823], [0.652, 6.9, 21.711], [8.901, 1.355, 16.832], [5.988, 3.656, 18.082], [0.198, 5.3, 19.902], [3.408, 8.639, 23.467], [7.366, 6.897, 23.093], [3.914, 2.669, 16.885], [10.033, 5.152, 21.998], [0.009, 2.505, 17.436], [7.544, 9.091, 18.691], [7.361, 3.402, 23.093], [3.373, 6.877, 21.518], [7.884, 5.027, 17.01], [6.353, 10.402, 19.487], [10.033, 8.647, 22.009], [3.367, 10.401, 21.522], [3.368, 3.388, 21.513], [3.406, 5.135, 23.473], [10.033, 1.649, 22.005], [0.966, 1.65, 23.535], [0.963, 5.15, 23.53], [7.364, 10.399, 23.101], [7.515, 8.408, 16.862], [5.06, 0.05, 17.967], [0.645, 3.399, 21.714], [2.117, 10.395, 23.11], [6.217, 8.645, 23.524], [0.646, 10.397, 21.727], [0.185, 3.41, 19.233], [6.997, 3.086, 19.664], [6.212, 5.148, 23.522], [2.717, 5.892, 18.554], [8.653, 5.156, 23.463], [2.456, 6.347, 16.54], [8.213, 0.021, 14.095], [3.879, 9.844, 14.979], [7.586, 2.854, 16.395], [2.116, 6.891, 23.103], [1.309, 7.038, 19.578], [7.266, 0.193, 16.24], [4.776, 1.649, 22.002], [6.718, 6.578, 17.946], [6.214, 1.654, 23.526], [10.378, 1.518, 19.909], [2.157, 0.324, 18.047], [4.784, 8.643, 22.0], [10.492, 8.285, 15.969], [5.892, 10.398, 21.716], [4.294, 5.305, 16.648], [2.117, 3.395, 23.101], [5.898, 6.894, 21.702], [5.065, 5.233, 19.875], [2.612, 8.695, 11.343], [0.498, 4.79, 14.794], [0.895, 6.618, 15.14], [5.095, 2.205, 14.645], [4.992, 5.609, 14.924], [5.079, 8.584, 19.815], [9.154, 4.783, 12.822], [3.847, 4.474, 13.801], [1.281, 9.512, 14.981], [3.412, 3.06, 15.042], [8.064, 4.08, 14.159], [3.569, 8.23, 17.044], [7.424, 2.549, 13.447], [3.544, 9.546, 18.414], [5.793, 6.903, 19.479], [9.483, 1.206, 15.001], [1.948, 2.038, 17.117], [1.95, 4.306, 15.985], [5.855, 1.783, 16.66], [3.782, 7.07, 14.865]]}, "structure_after_r2SCAN": {"cell_angstrom": [10.5, 10.5, 29.0], "elements": "Si Si Si O Si O Si O O O O Si Si Si Si O O Si O Si Si O O Si O Si O O Si O O Si O Si O Si Si O Si Si Si O O O O O O O O Si O O O O Si O O O O O O O O O O O O O O O O O O Hf Hf O O O O O O O O O Hf O O O O O O O O Hf O O O Hf O Hf O O Hf O Hf Hf Hf O O O Hf O O Hf Hf O O Hf O O Hf Hf O O O Hf Hf O O Hf Hf O Hf O O O O Hf Hf O O Hf O O O Ga O O Ga O O O O Ga Ga O O Ga Ga O Sc O Sc O", "tags": "10111100011101110101110110100110100001000111000001010100100100000101011121111211211122212221211122121122112222222211222211212111121121211212122111111111111111111111", "positions_angstrom": [[3.121, 7.187, 11.373], [4.583, 10.281, 6.385], [5.7, 6.101, 11.184], [2.308, 1.577, 14.977], [9.867, 10.221, 10.948], [8.2, 4.018, 10.382], [7.96, 3.932, 8.771], [3.571, 0.845, 5.627], [2.392, 4.998, 7.889], [9.379, 4.542, 15.437], [6.021, 6.991, 9.895], [4.383, 8.491, 15.457], [2.43, 1.911, 6.144], [2.368, 10.344, 11.327], [4.551, 3.219, 10.673], [3.177, 0.647, 10.175], [4.439, 0.126, 7.988], [2.574, 4.555, 12.5], [9.932, 1.533, 7.643], [8.408, 5.197, 11.506], [5.907, 1.771, 13.162], [4.61, 6.952, 12.03], [4.771, 2.489, 9.166], [2.504, 10.565, 14.361], [5.233, 4.662, 10.633], [3.667, 1.329, 8.79], [3.224, 6.573, 9.884], [2.744, 3.464, 5.716], [8.448, 7.494, 6.942], [9.065, 10.107, 12.306], [10.011, 10.045, 17.232], [3.612, 7.319, 6.672], [5.949, 8.249, 15.498], [7.721, 10.218, 6.203], [0.664, 5.128, 6.023], [2.115, 6.365, 8.72], [6.062, 6.389, 8.41], [6.233, 0.206, 13.218], [2.249, 4.91, 6.264], [8.604, 1.15, 8.497], [9.87, 1.815, 6.04], [2.807, 0.325, 12.796], [10.175, 8.744, 10.388], [8.996, 6.458, 10.673], [9.361, 3.34, 5.702], [0.924, 1.578, 5.575], [7.606, 2.42, 8.312], [9.434, 7.773, 8.22], [8.337, 8.736, 5.901], [9.912, 7.34, 9.691], [4.711, 6.505, 7.55], [3.04, 3.62, 11.236], [7.852, 10.403, 7.816], [5.206, 2.274, 11.801], [9.651, 4.77, 6.446], [9.295, 4.494, 8.018], [0.714, 6.418, 9.468], [6.132, 10.405, 5.858], [3.072, 6.178, 5.616], [8.751, 8.921, 14.936], [4.128, 8.732, 6.086], [7.008, 7.414, 7.636], [8.808, 6.131, 6.111], [6.715, 4.896, 8.4], [2.352, 7.602, 7.682], [0.851, 0.308, 11.139], [8.712, 0.802, 5.46], [2.21, 6.111, 12.185], [2.51, 1.845, 7.771], [9.036, 0.724, 9.975], [6.979, 5.787, 12.09], [1.33, 3.918, 13.266], [8.672, 1.729, 23.238], [3.968, 4.31, 18.151], [0.558, 10.229, 18.975], [6.745, 5.162, 14.968], [2.141, 3.354, 18.602], [8.642, 3.48, 21.283], [5.44, 1.843, 19.767], [1.001, 7.52, 17.359], [0.988, 8.715, 23.311], [8.603, 4.156, 18.487], [8.902, 6.988, 16.55], [10.298, 8.544, 19.687], [4.797, 5.218, 21.767], [8.676, 8.722, 23.247], [8.64, 10.469, 21.291], [2.255, 8.912, 19.363], [5.917, 3.471, 21.471], [3.427, 1.722, 23.249], [8.645, 6.98, 21.282], [7.614, 1.506, 18.525], [0.672, 6.974, 21.482], [8.947, 1.39, 16.636], [6.016, 3.742, 17.829], [0.186, 5.373, 19.675], [3.428, 8.713, 23.238], [7.386, 6.971, 22.864], [3.929, 2.728, 16.739], [10.052, 5.226, 21.769], [0.023, 2.56, 17.233], [7.551, 9.186, 18.501], [7.381, 3.475, 22.864], [3.393, 6.951, 21.289], [7.896, 5.151, 16.813], [6.348, 10.486, 19.269], [10.052, 8.721, 21.78], [3.387, 10.474, 21.293], [3.388, 3.462, 21.284], [3.426, 5.209, 23.244], [10.053, 1.723, 21.776], [0.986, 1.724, 23.306], [0.983, 5.224, 23.301], [7.384, 10.473, 22.872], [7.535, 8.508, 16.665], [5.059, 0.112, 17.754], [0.665, 3.473, 21.485], [2.137, 10.469, 22.881], [6.237, 8.719, 23.295], [0.666, 10.471, 21.498], [0.177, 3.48, 19.019], [6.989, 3.189, 19.427], [6.232, 5.222, 23.293], [2.716, 5.945, 18.353], [8.673, 5.23, 23.234], [2.457, 6.403, 16.328], [8.129, 0.101, 13.929], [3.906, 9.923, 14.922], [7.61, 2.915, 16.086], [2.136, 6.965, 22.874], [1.315, 7.1, 19.348], [7.276, 0.248, 16.047], [4.796, 1.723, 21.773], [6.719, 6.686, 17.733], [6.234, 1.728, 23.296], [10.366, 1.584, 19.686], [2.16, 0.372, 17.86], [4.804, 8.717, 21.771], [10.494, 8.34, 15.744], [5.912, 10.472, 21.487], [4.295, 5.366, 16.455], [2.136, 3.469, 22.872], [5.918, 6.968, 21.473], [5.118, 5.293, 19.648], [2.62, 8.716, 11.325], [0.472, 4.834, 14.606], [0.889, 6.66, 14.935], [5.08, 2.236, 14.521], [5.022, 5.683, 14.745], [5.081, 8.659, 19.602], [9.115, 4.678, 12.844], [3.857, 4.519, 13.65], [1.316, 9.564, 14.8], [3.403, 3.137, 14.899], [8.067, 3.859, 14.216], [3.628, 8.245, 16.9], [7.416, 2.386, 13.331], [3.543, 9.599, 18.215], [5.79, 6.989, 19.246], [9.474, 1.27, 14.799], [1.962, 2.106, 16.961], [1.967, 4.356, 15.808], [5.865, 1.856, 16.5], [3.789, 7.142, 14.693]]}, "run_times": ["melt and quench of 2 cells with the learned potential PET-MAD, 64 runs (164 atoms): 2,055 to 5,384 s each on 4 vCPUs (AMD EPYC, Intel Xeon).", "r²SCAN relaxation, 128 runs (164 atoms): 103 to 858 s each on 16 vCPUs (AMD EPYC, Intel Xeon).", "HSE06 single point, 4 runs (164 atoms): 388 to 704 s each on 16 vCPUs (AMD EPYC, Intel Xeon)."]}